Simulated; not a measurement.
{"formula": "EuGdAuTe3", "space_group": "P2_1/m", "property": "plasma frequency and Fermi velocity", "method": {"name": "r²SCAN+rVV10", "program": "The DFT code and BoltzTraP2 26.3.1", "known_error": "In our tests on 28 metals, its plasma frequencies missed the measured ones by 13% in the median and were mostly too high, most of all in the magnets Fe and FeSn, at 1.7 and 2.6 times the measured."}, "notes": ["BoltzTraP2 interpolated the bands from 1155 irreducible k-points. The sums over the Fermi surface are at 300 K, without spin–orbit coupling. The plasma frequency is Drude's, unscreened. All electrons are taken to have one mean free path λ, which isn't calculated. Correlations that make electrons heavier are left out.", "These are the figures of the magnetic order that is given, and can change much with that order.", "The remaining notes are on the crystal's structure and ground state.", "r²SCAN can make the volume of a compound of divalent Eu 5% too small."], "caution": "Some of these results are doubtful; see the notes after them.", "structure": {"cell": {"a": 8.476, "b": 4.328, "c": 10.177, "beta": 103.41}, "sites": [["Eu", "2e", 0.2086, 0.25, 0.2782], ["Gd", "2e", 0.6827, 0.25, 0.1699], ["Au", "2e", 0.0905, 0.25, 0.5872], ["Te", "2e", 0.0689, 0.25, 0.8557], ["Te", "2e", 0.5818, 0.25, 0.852], ["Te", "2e", 0.7195, 0.25, 0.4748]], "relaxed_in": "r²SCAN+rVV10", "starting_structure": "a calculated one from the Open Quantum Materials Database"}, "values": {"plasma_frequency_eV": 0.47, "rms_fermi_velocity_1e5_m_per_s": 1.4, "resistivity_times_mean_free_path_1e-16_ohm_m2": 507, "lowest_plasma_frequency_eV": 0.22, "highest_plasma_frequency_eV": 0.59, "resistivity_times_mean_free_path_along_best_axis_1e-16_ohm_m2": 358, "resistivity_times_mean_free_path_along_worst_axis_1e-16_ohm_m2": null, "spin_polarisation_of_current_percent": 90}, "ground_state": {"method": "r²SCAN+rVV10", "program": "dft", "energy_above_hull_meV_per_atom": 5, "magnetic_order": "ferromagnetic", "kind_of_order_is_decided_in_this_method": false}, "notes_on_the_results": {"notes": ["The plasma frequency is 0.59 eV at 4° from a, 0.52 along b and 0.22 at 4° from the normal to the ab plane, with a root mean square of 0.47.", "The resistivity times λ is 358 × 10⁻¹⁶ Ω m² along b, 400 at 5° from a and 1600 at 5° from the normal to the ab plane, with a harmonic mean of 507. A product of over 999 isn't given as a value, since it is only rough, and the k-mesh's noise can make it far too low.", "The mean plasma frequency is 0.46 eV for the majority spin and 0.11 eV for the minority spin, which add in squares. In these sums the two spins have 0.13 and 0.00 states per eV and atom. With one relaxation time, the current's spin polarisation is 90%, in favour of the majority spin.", "r²SCAN+rVV10 puts europium's filled 4f states too high, so the real crystal may be a semiconductor, with no Fermi surface.", "In this method it has few carriers, whose number rests on a slight overlap of the bands, so these figures are only rough.", "The remaining notes are on the crystal's structure and ground state.", "The magnetic order is undecided, since the lowest states are too close to rank with confidence.", "r²SCAN puts europium's filled 4f states too high, which often closes a gap, and then makes its magnetic order unreliable. In that functional the crystal's electrons nearly fill whole bands, so the real one may well be a semiconductor.", "Spin–orbit coupling takes the ground state's density of states at the Fermi level from 0.17 to 0.55 per eV per atom. So large a change may come from a sharp peak, and is then unreliable.", "r²SCAN+rVV10 can choose the wrong magnetic order in a metal."]}, "run_times": {"this_property": ["r²SCAN+rVV10 single point with band energies, 11 runs (12 atoms, 240 k-points, spin-polarised): from 66 s (bands at 64 k-points) to 2.4 min (bands at 320 k-points) on 16 vCPUs (Intel Xeon), summing to 19 min.", "BoltzTraP2, band interpolation and Boltzmann transport, 4 runs (12 atoms, 18 bands): from 6 s (64 irreducible k-points) to 11 s (1,155 irreducible k-points) on 4 vCPUs (AMD EPYC), summing to 30 s.", "Together these used 5.2 vCPU-hours."]}}